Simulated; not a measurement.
{"subject": "A step of wet etching: the Si–O bond of SiF₃–OSi(OH)F₂, attacked in water by HF, with 3 further water molecules", "context": "The cluster is a free molecule that stands for one site of SiO₂, with no lattice to hold it. The etchant is met in dilute HF. Clusters and etchants are crossed systematically, so this needn't be a workable etch, and one step's rate isn't a film's etch rate.", "cluster_smiles": "O[Si](F)(F)[O:2][Si:1](F)(F)F", "etchant_smiles": "[FH:3]", "numbered_atoms": "1 is the centre, 2 leaves it, and 3 or an atom like it attacks. Protons on N, O, S and halogens are free to move, so the names are of the starting forms.", "total_charge": 0, "method": {"search": "A learned potential (OrbMol-v2), with a correction for the solvent that we fitted to DFT, searched at random for the complexes, intermediates and saddles, with protons passing directly or by way of the other molecules. It kept only paths on which the named etchant breaks the named bond, though a water may bind the centre too, and which leave the cluster's other bonds whole. So an attack by another of the molecules, on another bond or on a capping group may be faster. Most of that search ran on a quicker network that we taught to copy the potential, which then refined the lowest. All structures are closed shells, so no path by way of radicals, or of the solid's own electrons and holes, was searched.", "structures_and_vibrations": "B3LYP-D4 in PySCF, in a C-PCM continuum of water with SMD's radii (but at least 2 Å for metals), then converged the lowest candidates, followed each saddle downhill to both its ends by relaxations in short steps, and gave the vibrations, by differences of its forces. Its basis is def2-SVP on H to F, and def2-TZVP on heavier atoms without the main groups' f functions, with diffuse functions on N, chalcogens and halogens. Every structure, vibration and energy here is from DFT or beyond. ", "energies": "Final energies are single points by PySCF, in the def2-TZVPD basis with density fitting, in SMD's continuum of water at 25 °C, with SMD18's radii for Br and I and at least 2 Å for each metal. Elements past Kr have def2's scalar-relativistic core potentials, and there is no other relativity, no spin–orbit coupling and no counterpoise correction. The second continuum is C-PCM, with 1.2 times the van der Waals radii (1.32 Å for H, and at least 2.4 Å for metals) and no surface tensions. The values in a vacuum are on the same structures. There most ions with two or more negative charges don't bind their last electrons, which only the basis holds in. CCSD(T) is a composite estimate of its basis limit in a vacuum, with ωB97M-V's solvation energy added: Hartree–Fock in quadruple zeta, MP2's correlation extrapolated from triple and quadruple zeta (both by PySCF), and Psi4's DLPNO-CCSD(T) less its local MP2 in triple zeta, with its normal cut-offs, but for a tight one on pairs and looser ones on triples. The bases are jun-cc-pV(n+d)Z for H, B to F and Al to Cl, cc-pwCVnZ for the d block, and aug-cc-pwCVnZ less its highest diffuse shell for the heavier p block, with core potentials from Cu on. The d block's outer cores and the heavier p block's d shells are correlated, and other cores are frozen. On 14 small reactions of ours, the local approximation was 0.014 eV (0.6% of their mean size) from canonical CCSD(T) on average, and at most 0.04 eV (3%), and bound every complex a little too weakly.", "charges_and_bond_orders": "Charges, Wiberg's bond orders (both in intrinsic atomic orbitals) and frontier levels are ωB97M-V's in SMD. Atoms are numbered by their lines in that point's own structure, and angles are in degrees.", "free_energies": "A free energy adds to each method's energy the zero-point and thermal terms of a rigid rotor and harmonic oscillator, with Grimme's free-rotor entropy for soft modes, at 1 mol/L. Each state is the lowest arrangement that was found for it, with no symmetry number or entropy of conformers, so values are for one bond. Changes of conformer and of hydrogen bonds, the moves of protons away from an intermediate's centre or within the reactants' and products' complexes, and a metal's uptake of water are all taken to be fast.", "barriers_and_rates": "The barrier is the largest rise in free energy along the path, from the separate reactants, their complex, or any intermediate that is reached before that rise's top. B3LYP-D4, with estimated thermal terms, judges which minima off the path are so reached. But where such a minimum seemed deep enough to raise the barrier, and its way in lay within about 30 kJ/mol of that top, ωB97M-V at 25 °C settles it for all methods. Every method's barrier is along the path that is lowest by ωB97M-V, which needn't be its own lowest. Rates are Eyring's, with no tunnelling or recrossing. The continuum is that of pure water at 25 °C at every temperature, which is a rough stand-in for a hot or concentrated bath, and its own entropy is counted in the energy. Bringing molecules together costs a gas's entropy here, so a barrier from the separate reactants probably grows too fast with temperature, by roughly 15 kJ/mol in 100 K, and these rates give no reliable activation energy."}, "known_errors": "These calculations missed their check against measurements, in every method. On 31 measured rates of molecules in water, ωB97M-V's barriers are 13 kJ/mol (17%) off on average, which is over a hundredfold in rate. It orders 49 of 53 clearly different pairs of molecules' rates rightly, but its differences are about as far off as the measured ones are large. Against 19 etch rates of Si, Ge and their compounds, each taken as one site's barrier, it's 27 kJ/mol (30%) off, and orders only 16 of 21 clear pairs rightly, so it doesn't predict selectivities. Its 22 activation energies are 30 kJ/mol (51%) too low on average. No molecule tested an oxidation, fluoride's attack on Si, or any bond of Si or Ge but Si–O, and nothing tested HfO₂, ZrO₂, a low-k film or any III–V compound but AlN. For Si–O bonds, ωB97M-V's barriers are 13 kJ/mol (19%) too high on average for four methylsiloxanes with H₃O⁺ and OH⁻, but 30 (30%) too low against six etch rates of silica. In our own tests, three new searches in place of the one, with an earlier and less thorough way of following them up, moved 102 barriers by 4 kJ/mol (6%) on average, 13 of them by over 10, and by at most 26. Converging and vibrating the structures again in a triple-zeta basis on every atom moved 21 smaller cases' barriers by 1.2 kJ/mol (1.4%) on average, and by at most 4. The forces leave out the grid's response. Adding it, on a finer grid, moved 34 structures' free energies by 0.3 kJ/mol on average (0.4% of a typical barrier), and by at most 3.", "separate_reactants": {"about": "The zero of every level is the cluster alone at 1 mol/L, and the etchant together with its waters at 1 mol/L, each in the continuum.", "cluster": {"centre": "Si6", "centre's_charge": 2.18, "centre's_neighbours": [{"atoms": "Si6–O5", "group": "O(Si), which leaves", "length_ang": 1.583, "bond_order": 0.75, "charge": -1.03, "hydrogen_bonds_accepted": 0}, {"atoms": "Si6–F7", "group": "F", "length_ang": 1.579, "bond_order": 0.67, "charge": -0.56, "hydrogen_bonds_accepted": 0, "angle_from_the_leaving_atom": 111}, {"atoms": "Si6–F8", "group": "F", "length_ang": 1.579, "bond_order": 0.67, "charge": -0.56, "hydrogen_bonds_accepted": 0, "angle_from_the_leaving_atom": 111}, {"atoms": "Si6–F9", "group": "F", "length_ang": 1.579, "bond_order": 0.67, "charge": -0.56, "hydrogen_bonds_accepted": 0, "angle_from_the_leaving_atom": 111}], "highest_filled_eV": -12.873, "lowest_empty_eV": 0.439, "imaginary_modes_counted_as_real_per_cm": ["33i", "20i"]}, "etchant_with_its_waters": {"molecules": "HF + 3 H₂O", "highest_filled_eV": -11.694}}, "mechanism": "associative: the centre takes a new group, and the bond breaks afterwards", "lowest_path_found": [{"point": "the reactants' complex", "molecules": "Si₂HO₂F₅ + HF + 3 H₂O", "free_energy_at_25_C_kJ_per_mol": {"ωB97M-V": 15.5, "PBE0-D3(BJ)": 19.3, "r²SCAN-D4": 12.2, "LC-ωPBE-D3(BJ)": 20.6, "ωB97M-V in C-PCM": 17.7}, "energy_without_thermal_terms_by_ωB97M-V_kJ_per_mol": -41.4, "centre": "Si6", "centre's_charge": 2.14, "centre's_neighbours": [{"atoms": "Si6–O5", "group": "O(Si), which leaves", "length_ang": 1.585, "bond_order": 0.75, "charge": -1.02, "hydrogen_bonds_accepted": 0}, {"atoms": "Si6–F7", "group": "F", "length_ang": 1.587, "bond_order": 0.66, "charge": -0.57, "hydrogen_bonds_accepted": 0, "angle_from_the_leaving_atom": 111}, {"atoms": "Si6–F8", "group": "F", "length_ang": 1.584, "bond_order": 0.66, "charge": -0.57, "hydrogen_bonds_accepted": 0, "angle_from_the_leaving_atom": 110}, {"atoms": "Si6–F9", "group": "F", "length_ang": 1.578, "bond_order": 0.67, "charge": -0.56, "hydrogen_bonds_accepted": 0, "angle_from_the_leaving_atom": 116}]}, {"point": "saddle 1", "what": "Between the two ends of its descents, Si6–F10 forms and H15 moves from F10 to O12.", "unstable_mode_per_cm": "140i", "that_mode_mostly_changes": ["Si6–F10", "O12–H15", "F10–H15"], "free_energy_at_25_C_kJ_per_mol": {"ωB97M-V": 20.8, "PBE0-D3(BJ)": 23.6, "r²SCAN-D4": 14.3, "LC-ωPBE-D3(BJ)": 25.4, "ωB97M-V in C-PCM": 29.8}, "energy_without_thermal_terms_by_ωB97M-V_kJ_per_mol": -38.6, "centre": "Si6", "centre's_charge": 2.12, "centre's_neighbours": [{"atoms": "Si6–O5", "group": "O(Si), which leaves", "length_ang": 1.601, "bond_order": 0.73, "charge": -1.02, "hydrogen_bonds_accepted": 0}, {"atoms": "Si6–F7", "group": "F", "length_ang": 1.586, "bond_order": 0.66, "charge": -0.56, "hydrogen_bonds_accepted": 0, "angle_from_the_leaving_atom": 117}, {"atoms": "Si6–F8", "group": "F", "length_ang": 1.603, "bond_order": 0.63, "charge": -0.59, "hydrogen_bonds_accepted": 0, "angle_from_the_leaving_atom": 103}, {"atoms": "Si6–F9", "group": "F", "length_ang": 1.584, "bond_order": 0.66, "charge": -0.56, "hydrogen_bonds_accepted": 0, "angle_from_the_leaving_atom": 117}, {"atoms": "Si6–F10", "group": "FH", "length_ang": 2.409, "bond_order": 0.14, "charge": -0.58, "hydrogen_bonds_accepted": 0, "angle_from_the_leaving_atom": 80}], "other_changing_bonds": [{"atoms": "F10–H15", "length_ang": 1.117, "bond_order": 0.43}, {"atoms": "O12–H15", "length_ang": 1.235, "bond_order": 0.4}]}, {"point": "intermediate 1", "what": "an adduct", "molecules": "Si₂HO₂F₆⁻ + H₃O⁺ + 2 H₂O", "free_energy_at_25_C_kJ_per_mol": {"ωB97M-V": -12.1, "PBE0-D3(BJ)": -9.9, "r²SCAN-D4": -15.2, "LC-ωPBE-D3(BJ)": -10.9, "ωB97M-V in C-PCM": 8.0}, "energy_without_thermal_terms_by_ωB97M-V_kJ_per_mol": -82.4, "centre": "Si6", "centre's_charge": 2.07, "centre's_neighbours": [{"atoms": "Si6–O5", "group": "O(Si), which leaves", "length_ang": 1.657, "bond_order": 0.64, "charge": -1.03, "hydrogen_bonds_accepted": 0}, {"atoms": "Si6–F7", "group": "F", "length_ang": 1.629, "bond_order": 0.61, "charge": -0.6, "hydrogen_bonds_accepted": 0, "angle_from_the_leaving_atom": 120}, {"atoms": "Si6–F8", "group": "F", "length_ang": 1.625, "bond_order": 0.61, "charge": -0.59, "hydrogen_bonds_accepted": 0, "angle_from_the_leaving_atom": 120}, {"atoms": "Si6–F9", "group": "F", "length_ang": 1.677, "bond_order": 0.54, "charge": -0.63, "hydrogen_bonds_accepted": 0, "angle_from_the_leaving_atom": 93}, {"atoms": "Si6–F10", "group": "F", "length_ang": 1.726, "bond_order": 0.48, "charge": -0.6, "hydrogen_bonds_accepted": 1, "angle_from_the_leaving_atom": 89}]}, {"point": "saddle 2", "what": "Between the two ends of its descents, Si6–O12 forms.", "unstable_mode_per_cm": "66i", "that_mode_mostly_changes": ["Si6–O12"], "free_energy_at_25_C_kJ_per_mol": {"ωB97M-V": 6.5, "PBE0-D3(BJ)": 13.5, "r²SCAN-D4": 4.0, "LC-ωPBE-D3(BJ)": 10.9, "ωB97M-V in C-PCM": 22.6}, "energy_without_thermal_terms_by_ωB97M-V_kJ_per_mol": -61.8, "centre": "Si6", "centre's_charge": 2.04, "centre's_neighbours": [{"atoms": "Si6–O5", "group": "O(Si), which leaves", "length_ang": 1.696, "bond_order": 0.6, "charge": -1.02, "hydrogen_bonds_accepted": 0}, {"atoms": "Si6–F7", "group": "F", "length_ang": 1.648, "bond_order": 0.59, "charge": -0.61, "hydrogen_bonds_accepted": 0, "angle_from_the_leaving_atom": 149}, {"atoms": "Si6–F8", "group": "F", "length_ang": 1.663, "bond_order": 0.55, "charge": -0.63, "hydrogen_bonds_accepted": 0, "angle_from_the_leaving_atom": 89}, {"atoms": "Si6–F9", "group": "F", "length_ang": 1.628, "bond_order": 0.59, "charge": -0.61, "hydrogen_bonds_accepted": 0, "angle_from_the_leaving_atom": 106}, {"atoms": "Si6–F10", "group": "F", "length_ang": 1.705, "bond_order": 0.51, "charge": -0.6, "hydrogen_bonds_accepted": 1, "angle_from_the_leaving_atom": 88}, {"atoms": "Si6–O12", "group": "OH₂", "length_ang": 2.793, "bond_order": 0.07, "charge": -0.69, "hydrogen_bonds_accepted": 1, "angle_from_the_leaving_atom": 76}]}, {"point": "intermediate 2", "what": "an adduct", "molecules": "Si₂H₃O₃F₆⁻ + H₃O⁺ + H₂O", "free_energy_at_25_C_kJ_per_mol": {"ωB97M-V": 3.5, "PBE0-D3(BJ)": 14.4, "r²SCAN-D4": 3.1, "LC-ωPBE-D3(BJ)": 6.4, "ωB97M-V in C-PCM": 25.2}, "energy_without_thermal_terms_by_ωB97M-V_kJ_per_mol": -75.0, "centre": "Si6", "centre's_charge": 1.99, "centre's_neighbours": [{"atoms": "Si6–O5", "group": "O(Si), which leaves", "length_ang": 1.725, "bond_order": 0.54, "charge": -1.03, "hydrogen_bonds_accepted": 0}, {"atoms": "Si6–F7", "group": "F", "length_ang": 1.677, "bond_order": 0.53, "charge": -0.64, "hydrogen_bonds_accepted": 0, "angle_from_the_leaving_atom": 92}, {"atoms": "Si6–F8", "group": "F", "length_ang": 1.681, "bond_order": 0.53, "charge": -0.64, "hydrogen_bonds_accepted": 0, "angle_from_the_leaving_atom": 170}, {"atoms": "Si6–F9", "group": "F", "length_ang": 1.668, "bond_order": 0.54, "charge": -0.63, "hydrogen_bonds_accepted": 0, "angle_from_the_leaving_atom": 95}, {"atoms": "Si6–F10", "group": "F", "length_ang": 1.745, "bond_order": 0.45, "charge": -0.59, "hydrogen_bonds_accepted": 1, "angle_from_the_leaving_atom": 88}, {"atoms": "Si6–O13", "group": "OH₂", "length_ang": 1.946, "bond_order": 0.36, "charge": -0.68, "hydrogen_bonds_accepted": 0, "angle_from_the_leaving_atom": 86}]}, {"point": "saddle 3", "what": "Between the two ends of its descents, H15 moves from O11 to O5.", "unstable_mode_per_cm": "371i", "that_mode_mostly_changes": ["O5–H15", "O11–H15"], "free_energy_at_25_C_kJ_per_mol": {"ωB97M-V": -7.5, "PBE0-D3(BJ)": 4.0, "r²SCAN-D4": -11.6, "LC-ωPBE-D3(BJ)": -4.5, "ωB97M-V in C-PCM": 8.9}, "energy_without_thermal_terms_by_ωB97M-V_kJ_per_mol": -73.1, "note": "By ωB97M-V, with the thermal terms, it lies under a neighbouring minimum, and so is no barrier from that side.", "centre": "Si6", "centre's_charge": 2.0, "centre's_neighbours": [{"atoms": "Si6–O5", "group": "OH(Si), which leaves", "length_ang": 1.859, "bond_order": 0.41, "charge": -0.92, "hydrogen_bonds_accepted": 0}, {"atoms": "Si6–F7", "group": "F", "length_ang": 1.683, "bond_order": 0.51, "charge": -0.62, "hydrogen_bonds_accepted": 0, "angle_from_the_leaving_atom": 86}, {"atoms": "Si6–F8", "group": "F", "length_ang": 1.662, "bond_order": 0.55, "charge": -0.63, "hydrogen_bonds_accepted": 0, "angle_from_the_leaving_atom": 91}, {"atoms": "Si6–F9", "group": "F", "length_ang": 1.666, "bond_order": 0.55, "charge": -0.63, "hydrogen_bonds_accepted": 0, "angle_from_the_leaving_atom": 174}, {"atoms": "Si6–F10", "group": "F", "length_ang": 1.67, "bond_order": 0.53, "charge": -0.63, "hydrogen_bonds_accepted": 0, "angle_from_the_leaving_atom": 88}, {"atoms": "Si6–O13", "group": "OH₂", "length_ang": 1.908, "bond_order": 0.39, "charge": -0.69, "hydrogen_bonds_accepted": 0, "angle_from_the_leaving_atom": 86}], "other_changing_bonds": [{"atoms": "O5–H15", "length_ang": 1.206, "bond_order": 0.41}, {"atoms": "O11–H15", "length_ang": 1.208, "bond_order": 0.41}]}, {"point": "intermediate 3", "what": "an adduct", "molecules": "Si₂H₄O₃F₆ + 2 H₂O", "free_energy_at_25_C_kJ_per_mol": {"ωB97M-V": -9.3, "PBE0-D3(BJ)": 2.5, "r²SCAN-D4": -11.2, "LC-ωPBE-D3(BJ)": -5.7, "ωB97M-V in C-PCM": 4.2}, "energy_without_thermal_terms_by_ωB97M-V_kJ_per_mol": -77.4, "centre": "Si6", "centre's_charge": 2.01, "centre's_neighbours": [{"atoms": "Si6–O5", "group": "OH(Si), which leaves", "length_ang": 1.934, "bond_order": 0.36, "charge": -0.87, "hydrogen_bonds_accepted": 0}, {"atoms": "Si6–F7", "group": "F", "length_ang": 1.673, "bond_order": 0.52, "charge": -0.62, "hydrogen_bonds_accepted": 0, "angle_from_the_leaving_atom": 84}, {"atoms": "Si6–F8", "group": "F", "length_ang": 1.659, "bond_order": 0.56, "charge": -0.62, "hydrogen_bonds_accepted": 0, "angle_from_the_leaving_atom": 88}, {"atoms": "Si6–F9", "group": "F", "length_ang": 1.655, "bond_order": 0.56, "charge": -0.62, "hydrogen_bonds_accepted": 0, "angle_from_the_leaving_atom": 177}, {"atoms": "Si6–F10", "group": "F", "length_ang": 1.662, "bond_order": 0.54, "charge": -0.63, "hydrogen_bonds_accepted": 0, "angle_from_the_leaving_atom": 86}, {"atoms": "Si6–O13", "group": "OH₂", "length_ang": 1.881, "bond_order": 0.4, "charge": -0.69, "hydrogen_bonds_accepted": 0, "angle_from_the_leaving_atom": 87}], "imaginary_modes_counted_as_real_per_cm": ["71i"]}, {"point": "saddle 4", "what": "Between the two ends of its descents, Si6–O5 breaks and H20 moves from O13 to O12.", "unstable_mode_per_cm": "216i", "that_mode_mostly_changes": ["O13–H20", "O12–H20"], "free_energy_at_25_C_kJ_per_mol": {"ωB97M-V": 5.8, "PBE0-D3(BJ)": 14.1, "r²SCAN-D4": 0.9, "LC-ωPBE-D3(BJ)": 9.8, "ωB97M-V in C-PCM": 20.0}, "energy_without_thermal_terms_by_ωB97M-V_kJ_per_mol": -55.4, "centre": "Si6", "centre's_charge": 2.04, "centre's_neighbours": [{"atoms": "Si6–O5", "group": "OH(Si), which leaves", "length_ang": 2.586, "bond_order": 0.1, "charge": -0.89, "hydrogen_bonds_accepted": 0}, {"atoms": "Si6–F7", "group": "F", "length_ang": 1.67, "bond_order": 0.55, "charge": -0.6, "hydrogen_bonds_accepted": 0, "angle_from_the_leaving_atom": 77}, {"atoms": "Si6–F8", "group": "F", "length_ang": 1.662, "bond_order": 0.55, "charge": -0.62, "hydrogen_bonds_accepted": 0, "angle_from_the_leaving_atom": 81}, {"atoms": "Si6–F9", "group": "F", "length_ang": 1.628, "bond_order": 0.59, "charge": -0.61, "hydrogen_bonds_accepted": 0, "angle_from_the_leaving_atom": 177}, {"atoms": "Si6–F10", "group": "F", "length_ang": 1.654, "bond_order": 0.56, "charge": -0.62, "hydrogen_bonds_accepted": 0, "angle_from_the_leaving_atom": 81}, {"atoms": "Si6–O13", "group": "OH", "length_ang": 1.739, "bond_order": 0.56, "charge": -0.79, "hydrogen_bonds_accepted": 1, "angle_from_the_leaving_atom": 82}], "other_changing_bonds": [{"atoms": "O12–H20", "length_ang": 1.163, "bond_order": 0.46}, {"atoms": "O13–H20", "length_ang": 1.25, "bond_order": 0.37}]}, {"point": "the products' complex", "molecules": "SiH₂OF₄ + SiH₂O₂F₂ + 2 H₂O", "free_energy_at_25_C_kJ_per_mol": {"ωB97M-V": -2.0, "PBE0-D3(BJ)": 3.6, "r²SCAN-D4": -3.0, "LC-ωPBE-D3(BJ)": 1.5, "ωB97M-V in C-PCM": 11.2}, "energy_without_thermal_terms_by_ωB97M-V_kJ_per_mol": -69.5, "centre": "Si6", "centre's_charge": 2.09, "centre's_neighbours": [{"atoms": "Si6–O5", "group": "OH(Si), which leaves", "length_ang": 3.732, "bond_order": 0, "charge": -0.93, "hydrogen_bonds_accepted": 0}, {"atoms": "Si6–F7", "group": "F", "length_ang": 1.616, "bond_order": 0.61, "charge": -0.59, "hydrogen_bonds_accepted": 0}, {"atoms": "Si6–F8", "group": "F", "length_ang": 1.654, "bond_order": 0.57, "charge": -0.62, "hydrogen_bonds_accepted": 0}, {"atoms": "Si6–F9", "group": "F", "length_ang": 1.618, "bond_order": 0.61, "charge": -0.58, "hydrogen_bonds_accepted": 0}, {"atoms": "Si6–F10", "group": "F", "length_ang": 1.619, "bond_order": 0.61, "charge": -0.59, "hydrogen_bonds_accepted": 0}, {"atoms": "Si6–O13", "group": "OH₂", "length_ang": 1.84, "bond_order": 0.45, "charge": -0.71, "hydrogen_bonds_accepted": 0}]}], "barrier": {"at_25_C_kJ_per_mol": {"ωB97M-V": 20.8, "PBE0-D3(BJ)": 24.3, "r²SCAN-D4": 19.2, "LC-ωPBE-D3(BJ)": 25.4, "ωB97M-V in C-PCM": 29.8}, "range_over_the_methods_kJ_per_mol": 10.6, "that_range_as_percent_of_ωB97M-V's_barrier": 51, "by_ωB97M-V_it_runs": "from the separate reactants to saddle 1", "its_parts_by_ωB97M-V_kJ_per_mol": {"energy_in_a_vacuum": 0.1, "the_continuum": -38.7, "zero_point_energy": 4.3, "thermal_enthalpy": -1.1, "minus_T_times_entropy": 56.2}, "the_same_rise_by_the_structures'_B3LYP-D4_kJ_per_mol": 12.5}, "rates": [{"celsius": 25, "barrier_by_ωB97M-V_kJ_per_mol": 20.8, "log10_of_the_rate_per_second_with_1_mol_per_L_of_etchant": {"ωB97M-V": 9.2, "PBE0-D3(BJ)": 8.5, "r²SCAN-D4": 9.4, "LC-ωPBE-D3(BJ)": 8.3, "ωB97M-V in C-PCM": 7.6}, "log10_of_the_dilute_rate_constant_from_the_separate_reactants_by_ωB97M-V_L_per_mol_s": 9.2}, {"celsius": 80, "barrier_by_ωB97M-V_kJ_per_mol": 31.5, "log10_of_the_rate_per_second_with_1_mol_per_L_of_etchant": {"ωB97M-V": 8.2, "PBE0-D3(BJ)": 7.8, "r²SCAN-D4": 9.2, "LC-ωPBE-D3(BJ)": 7.5, "ωB97M-V in C-PCM": 6.9}}], "other_minima": [{"point": "intermediate 4", "what": "an adduct", "molecules": "Si₂H₂O₃F₅⁻ + F⁻ + 2 H₃O⁺", "free_energy_at_25_C_kJ_per_mol": {"ωB97M-V": 22.3, "PBE0-D3(BJ)": 19.1, "r²SCAN-D4": 11.4, "LC-ωPBE-D3(BJ)": 18.0, "ωB97M-V in C-PCM": 45.2}, "energy_without_thermal_terms_by_ωB97M-V_kJ_per_mol": -51.1, "centre": "Si6", "centre's_charge": 2.03, "centre's_neighbours": [{"atoms": "Si6–O5", "group": "O(Si), which leaves", "length_ang": 1.657, "bond_order": 0.65, "charge": -1.02, "hydrogen_bonds_accepted": 0}, {"atoms": "Si6–F7", "group": "F", "length_ang": 1.686, "bond_order": 0.53, "charge": -0.64, "hydrogen_bonds_accepted": 0, "angle_from_the_leaving_atom": 93}, {"atoms": "Si6–F8", "group": "F", "length_ang": 1.73, "bond_order": 0.46, "charge": -0.6, "hydrogen_bonds_accepted": 1, "angle_from_the_leaving_atom": 90}, {"atoms": "Si6–F9", "group": "F", "length_ang": 1.628, "bond_order": 0.61, "charge": -0.59, "hydrogen_bonds_accepted": 0, "angle_from_the_leaving_atom": 117}, {"atoms": "Si6–O11", "group": "OH", "length_ang": 1.682, "bond_order": 0.66, "charge": -0.84, "hydrogen_bonds_accepted": 1, "angle_from_the_leaving_atom": 120}]}], "ways_into_side_wells": [{"from": "the reactants' complex", "to": "an adduct", "point": "held point 1", "what": "No lower saddle was found for this part, in which Si6–O13 forms. In its place this is the structure relaxed with Si6–O13 held apart, from which DFT falls to the bonded side when it's let go.", "force_left_on_that_bond_eV_per_ang": 0.08, "free_energy_at_25_C_kJ_per_mol": {"ωB97M-V": 21.5, "PBE0-D3(BJ)": 17.7, "r²SCAN-D4": 14.1, "LC-ωPBE-D3(BJ)": 20.0, "ωB97M-V in C-PCM": 24.4}, "energy_without_thermal_terms_by_ωB97M-V_kJ_per_mol": -26.3, "centre": "Si6", "centre's_charge": 2.16, "centre's_neighbours": [{"atoms": "Si6–O5", "group": "O(Si), which leaves", "length_ang": 1.585, "bond_order": 0.75, "charge": -1.02, "hydrogen_bonds_accepted": 0}, {"atoms": "Si6–F7", "group": "F", "length_ang": 1.579, "bond_order": 0.67, "charge": -0.56, "hydrogen_bonds_accepted": 0, "angle_from_the_leaving_atom": 112}, {"atoms": "Si6–F8", "group": "F", "length_ang": 1.583, "bond_order": 0.67, "charge": -0.56, "hydrogen_bonds_accepted": 0, "angle_from_the_leaving_atom": 111}, {"atoms": "Si6–F9", "group": "F", "length_ang": 1.578, "bond_order": 0.67, "charge": -0.56, "hydrogen_bonds_accepted": 0, "angle_from_the_leaving_atom": 111}, {"atoms": "Si6–O13", "group": "OH₂", "length_ang": 3.367, "bond_order": 0, "charge": -0.75, "hydrogen_bonds_accepted": 1, "angle_from_the_leaving_atom": 74}]}, {"from": "an adduct", "to": "intermediate 4", "point": "saddle 5", "what": "Between the two ends of its descents, H15 moves from F10 to O12 and H17 moves from O11 to O13.", "unstable_mode_per_cm": "60i", "that_mode_mostly_changes": ["O13–H17", "Si6–O11"], "free_energy_at_25_C_kJ_per_mol": {"ωB97M-V": 23.2, "PBE0-D3(BJ)": 20.6, "r²SCAN-D4": 13.8, "LC-ωPBE-D3(BJ)": 19.4, "ωB97M-V in C-PCM": 35.5}, "energy_without_thermal_terms_by_ωB97M-V_kJ_per_mol": -40.0, "centre": "Si6", "centre's_charge": 2.06, "centre's_neighbours": [{"atoms": "Si6–O5", "group": "O(Si), which leaves", "length_ang": 1.635, "bond_order": 0.66, "charge": -1.03, "hydrogen_bonds_accepted": 0}, {"atoms": "Si6–F7", "group": "F", "length_ang": 1.646, "bond_order": 0.58, "charge": -0.61, "hydrogen_bonds_accepted": 0, "angle_from_the_leaving_atom": 106}, {"atoms": "Si6–F8", "group": "F", "length_ang": 1.665, "bond_order": 0.54, "charge": -0.59, "hydrogen_bonds_accepted": 1, "angle_from_the_leaving_atom": 104}, {"atoms": "Si6–F9", "group": "F", "length_ang": 1.645, "bond_order": 0.6, "charge": -0.6, "hydrogen_bonds_accepted": 0, "angle_from_the_leaving_atom": 103}, {"atoms": "Si6–O11", "group": "OH₂", "length_ang": 1.789, "bond_order": 0.5, "charge": -0.71, "hydrogen_bonds_accepted": 0, "angle_from_the_leaving_atom": 103}], "other_changing_bonds": [{"atoms": "F10–H15", "length_ang": 1.087, "bond_order": 0.46}, {"atoms": "O11–H17", "length_ang": 1.074, "bond_order": 0.56}, {"atoms": "O12–H15", "length_ang": 1.276, "bond_order": 0.35}, {"atoms": "O13–H17", "length_ang": 1.397, "bond_order": 0.26}]}], "net_reaction": {"about": "That bond's reaction with the neutral reagent, between separate molecules in the continuum with no explicit water, each at 1 mol/L but for water, which is pure. Against eight measured equilibria, ωB97M-V's net reactions are 28 kJ/mol (109%) too favourable for the four in which HF replaces a borate's OH, and 6 (47%) off on average for the rest. Against the NBS tables (Wagman et al., J. Phys. Chem. Ref. Data 11, Suppl. 2, 1982), ωB97M-V in SMD hydrates a lone HF 14 kJ/mol (43%) too weakly, and a water 4 kJ/mol (16%) too strongly, which by itself makes the side with HF too high.", "smiles": "F + O[Si](F)(F)O[Si](F)(F)F >> F[Si](F)(F)F + O[Si](O)(F)F", "free_energy_at_25_C_kJ_per_mol": {"ωB97M-V": -22.8, "PBE0-D3(BJ)": -21.1, "r²SCAN-D4": -25.5, "LC-ωPBE-D3(BJ)": -19.1, "CCSD(T)": -21.7, "ωB97M-V in C-PCM": -19.7}, "energy_without_thermal_terms_by_ωB97M-V_kJ_per_mol": -14.1}, "other_saddles_or_held_points": {"about": "These are the structures' own B3LYP-D4 energies, with no thermal terms, above the reactants' complex. None is on the paths above.", "list": [{"between": ["intermediate 2", "an adduct"], "is_a_saddle": true, "energy_kJ_per_mol": 6.1, "changing_bonds_ang": ["Si–F 2.33", "F–H 1.02", "O–H 1.40"]}, {"between": ["the products' complex", "intermediate 2"], "is_a_saddle": true, "energy_kJ_per_mol": 8.8, "changing_bonds_ang": ["O–Si 3.13"]}]}, "starts_in_the_search": 9536, "series": ["SiF₃ bound to another Si through O, in which what changes is the group that leaves", "SiF₃–OSi(OH)F₂ with each etchant"], "structures_ang": {"the separate cluster": ["O -0.432 1.867 -1.147", "Si -0.924 0.371 -0.871", "F -2.399 0.310 -0.282", "F -0.963 -0.514 -2.192", "O 0.076 -0.316 0.177", "Si 1.107 -0.892 1.232", "F 1.940 -2.084 0.618", "F 0.362 -1.435 2.514", "F 2.125 0.220 1.701", "H -0.892 2.473 -1.750"], "the reactants' complex": ["O -0.991 -0.291 1.919", "Si 0.534 -0.724 2.042", "F 0.640 -2.253 2.474", "F 1.258 0.056 3.233", "O 1.436 -0.458 0.733", "Si 1.994 -0.546 -0.747", "F 2.608 -1.981 -1.032", "F 3.209 0.455 -0.932", "F 0.952 -0.257 -1.897", "F -0.314 -2.455 -0.483", "O 0.797 2.253 -0.495", "O -1.652 1.232 -0.092", "O -2.070 -1.073 -1.463", "H -1.304 0.322 1.182", "H -1.057 -1.905 -0.881", "H 0.941 2.813 -1.274", "H 1.110 2.785 0.254", "H -2.331 1.913 0.032", "H -0.801 1.706 -0.299", "H -2.957 -1.405 -1.250", "H -2.001 -0.187 -1.024"], "saddle 1": ["O 0.283 -0.043 -1.641", "Si -1.273 -0.391 -1.534", "F -1.469 -1.966 -1.425", "F -2.019 -0.006 -2.890", "O -2.059 0.371 -0.352", "Si -2.353 0.691 1.189", "F -1.190 1.391 2.009", "F -3.440 1.868 1.122", "F -3.140 -0.414 2.006", "F -0.742 -1.083 1.435", "O 1.385 1.749 -0.040", "O 1.554 -0.578 1.399", "O 2.207 -1.986 -0.779", "H 0.695 0.684 -1.086", "H 0.349 -0.843 1.438", "H 2.172 2.212 -0.369", "H 0.790 2.444 0.289", "H 1.920 -1.153 0.667", "H 1.600 0.337 1.028", "H 1.630 -1.415 -1.325", "H 3.098 -1.871 -1.142"], "intermediate 1": ["O 2.114 0.670 0.713", "Si 1.649 -0.863 0.744", "F 0.912 -1.207 2.131", "F 2.968 -1.758 0.781", "O 0.649 -1.301 -0.417", "Si 0.399 -1.300 -2.056", "F 0.439 0.107 -2.874", "F 0.003 -2.682 -2.812", "F 2.022 -1.556 -2.391", "F -1.283 -1.028 -1.779", "O -1.934 -0.466 2.247", "O -1.905 0.748 0.021", "O 0.155 2.361 -0.046", "H 1.449 1.362 0.452", "H -1.715 0.059 -0.677", "H -1.037 -0.773 2.465", "H -2.200 0.102 2.988", "H -1.911 0.271 0.944", "H -1.133 1.407 0.005", "H 0.304 2.695 -0.947", "H 0.055 3.152 0.510"], "saddle 2": ["O -0.754 -1.857 -0.973", "Si -1.859 -0.677 -1.160", "F -2.486 -0.791 -2.625", "F -3.099 -0.945 -0.187", "O -1.231 0.762 -0.968", "Si -0.787 1.855 0.251", "F 0.403 2.557 1.149", "F -0.572 3.029 -0.909", "F -2.176 2.450 0.858", "F -0.714 0.543 1.336", "O 1.276 -0.987 2.390", "O 1.650 1.044 -0.844", "O 1.705 -1.392 -0.075", "H -0.973 -2.788 -1.145", "H 0.945 -1.749 2.891", "H 1.792 -0.425 -0.406", "H 0.499 -0.407 2.244", "H 2.362 1.633 -0.546", "H 1.616 1.146 -1.809", "H 0.818 -1.686 -0.428", "H 1.587 -1.316 0.954"], "intermediate 2": ["O -1.755 -0.081 1.757", "Si -0.180 -0.229 2.140", "F 0.031 -1.572 2.986", "F 0.211 0.925 3.182", "O 0.679 -0.141 0.835", "Si 1.814 -0.791 -0.289", "F 1.749 -2.310 0.418", "F 2.705 -1.400 -1.578", "F 3.162 -0.320 0.572", "F 1.771 0.740 -1.126", "O -0.290 2.174 -1.243", "O -1.918 0.278 -0.941", "O 0.269 -1.300 -1.356", "H -2.455 -0.114 2.427", "H 0.580 1.653 -1.171", "H -1.050 1.471 -1.118", "H -0.328 2.806 -0.502", "H -2.753 0.242 -1.434", "H -2.125 0.149 0.015", "H 0.448 -1.412 -2.304", "H -0.565 -0.767 -1.270"], "saddle 3": ["O 0.492 1.790 1.607", "Si 1.231 1.489 0.223", "F 1.260 2.863 -0.596", "F 2.776 1.151 0.440", "O 0.538 0.404 -0.776", "Si 0.377 -1.423 -0.472", "F 1.064 -1.099 1.030", "F 1.847 -1.702 -1.197", "F 0.113 -3.025 -0.100", "F -0.471 -1.523 -1.908", "O -0.389 1.089 -2.897", "O -1.141 -0.013 2.769", "O -1.303 -0.999 0.325", "H -0.069 1.126 2.085", "H 0.095 0.768 -1.837", "H -0.702 0.265 -3.314", "H 0.298 1.451 -3.485", "H -1.952 0.358 3.153", "H -0.758 -0.582 3.458", "H -1.303 -0.725 1.290", "H -2.002 -1.662 0.200"], "intermediate 3": ["O 0.538 1.914 1.481", "Si 1.148 1.564 0.052", "F 0.994 2.842 -0.892", "F 2.722 1.329 0.126", "O 0.431 0.335 -0.766", "Si 0.543 -1.545 -0.325", "F 1.274 -0.997 1.076", "F 1.968 -1.611 -1.172", "F 0.583 -3.136 0.130", "F -0.400 -1.802 -1.669", "O -0.731 0.822 -2.904", "O -1.079 0.203 2.742", "O -1.080 -1.329 0.600", "H -0.046 1.294 1.996", "H -0.054 0.549 -1.695", "H -1.045 -0.028 -3.255", "H -0.121 1.169 -3.578", "H -1.938 0.570 3.011", "H -0.712 -0.221 3.536", "H -1.874 -1.153 0.069", "H -1.121 -0.770 1.436"], "saddle 4": ["O -2.719 -1.604 1.338", "Si -1.137 -1.529 1.620", "F -0.982 -1.370 3.201", "F -0.413 -2.921 1.302", "O -0.400 -0.329 0.840", "Si -1.093 0.088 -1.617", "F -1.765 -1.405 -1.289", "F -2.392 0.797 -0.860", "F -1.572 0.274 -3.161", "F 0.363 -0.649 -1.881", "O 2.223 0.029 1.166", "O 2.172 1.654 -0.912", "O -0.199 1.556 -1.349", "H -2.994 -1.567 0.405", "H 2.476 0.382 2.036", "H 2.313 1.088 -0.095", "H 2.750 -0.780 1.049", "H 2.442 2.561 -0.688", "H 0.582 -0.193 0.966", "H 1.030 1.630 -1.132", "H -0.686 2.288 -0.940"], "the products' complex": ["O -0.859 1.972 1.070", "Si -2.122 0.998 0.938", "F -3.388 1.978 0.841", "F -2.403 0.177 2.284", "O -2.153 -0.057 -0.270", "Si 0.884 -2.152 0.297", "F 2.472 -2.396 0.465", "F 0.497 -3.552 1.089", "F 0.204 -1.228 1.438", "F 0.088 -2.624 -1.031", "O -0.493 0.251 -2.366", "O 1.782 1.417 0.911", "O 1.296 -0.628 -0.649", "H 0.094 1.703 1.039", "H -0.654 -0.295 -3.153", "H 2.205 1.167 1.750", "H -0.347 1.154 -2.694", "H 2.299 2.164 0.568", "H -1.614 0.089 -1.089", "H 1.570 0.168 -0.097", "H 0.641 -0.305 -1.341"], "intermediate 4": ["O 0.986 0.402 2.186", "Si -0.562 0.818 2.158", "F -0.742 2.390 2.408", "F -1.241 0.144 3.438", "O -1.343 0.465 0.816", "Si -1.794 -0.698 -0.275", "F -2.468 -1.690 0.909", "F -1.133 0.249 -1.563", "F -3.252 -0.536 -0.983", "F 2.291 0.582 -0.070", "O -0.708 -1.905 -0.713", "O 0.781 1.944 -1.356", "O 1.762 -1.555 -1.168", "H -0.795 -2.725 -0.199", "H 1.495 1.399 -0.772", "H 1.537 0.468 1.360", "H 0.745 -1.696 -1.028", "H -0.020 1.345 -1.455", "H 0.501 2.734 -0.858", "H 2.030 -0.659 -0.712", "H 1.929 -1.474 -2.124"], "held point 1": ["O 2.701 0.007 0.803", "Si 1.938 -0.708 -0.393", "F 1.520 0.303 -1.556", "F 2.933 -1.740 -1.078", "O 0.596 -1.495 0.031", "Si -0.535 -2.256 0.839", "F -0.945 -1.486 2.156", "F -0.035 -3.690 1.283", "F -1.825 -2.476 -0.044", "F 1.292 1.370 2.443", "O -0.202 2.439 0.970", "O -1.274 -0.056 -2.571", "O -1.872 0.713 -0.022", "H 2.204 0.544 1.489", "H 0.587 1.872 1.761", "H 0.302 2.826 0.236", "H -0.849 1.776 0.556", "H -1.704 0.472 -0.968", "H -1.707 0.442 -3.282", "H -2.796 1.001 0.016", "H -0.328 0.140 -2.672"], "saddle 5": ["O 1.044 0.440 2.011", "Si -0.527 0.730 2.126", "F -0.814 2.267 2.454", "F -1.035 -0.064 3.413", "O -1.419 0.349 0.859", "Si -1.840 -0.689 -0.332", "F -2.769 -1.842 0.389", "F -0.997 -0.132 -1.655", "F -3.199 -0.013 -0.967", "F 2.333 0.973 -0.251", "O -0.544 -1.921 -0.271", "O 0.682 2.047 -1.555", "O 1.810 -1.615 -0.950", "H -0.616 -2.655 0.363", "H 1.590 1.498 -0.846", "H 1.562 0.661 1.200", "H 0.471 -1.776 -0.589", "H -0.024 1.376 -1.677", "H 0.274 2.783 -1.068", "H 2.093 -0.695 -0.746", "H 1.926 -1.721 -1.908"]}, "run_times": ["search by a learned potential (OrbMol-v2) plus a model of solvation, 3 runs (11 to 21 atoms): 125 to 850 s each on 16 vCPUs (AMD EPYC, Intel Xeon).", "convergence of saddles, with the descents to their ends, by B3LYP-D4 in C-PCM water, in PySCF, 8 runs (21 atoms): 326 to 1,011 s each on 8 vCPUs (AMD EPYC, Intel Xeon).", "relaxation of the lowest candidates by B3LYP-D4 in C-PCM water, in PySCF, 8 runs (21 atoms): 125 to 463 s each on 8 vCPUs (AMD EPYC, Intel Xeon).", "vibrations by B3LYP-D4 in C-PCM water, in PySCF, 13 runs (21 atoms): 466 to 758 s each on 16 vCPUs (AMD EPYC, Intel Xeon).", "def2-TZVPD single points in PySCF, in four functionals in SMD water, and in ωB97M-V also in C-PCM and a vacuum, 20 runs (2 to 21 atoms): 11 to 1,382 s each on 4 vCPUs (AMD EPYC, Intel Xeon).", "search by a learned potential (OrbMol-v2) plus a model of solvation, 4 runs (2 to 10 atoms): 11 to 264 s each on 4 vCPUs (AMD EPYC, Intel Xeon).", "relaxation of the lowest candidates by B3LYP-D4 in C-PCM water, in PySCF, 9 runs (2 to 11 atoms): 12 to 411 s each on 4 vCPUs (AMD EPYC, Intel Xeon).", "vibrations by B3LYP-D4 in C-PCM water, in PySCF, 6 runs (2 to 11 atoms): 7 to 162 s each on 4 vCPUs (AMD EPYC, Intel Xeon)."]}